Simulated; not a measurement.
{"formula": "CsTaPS6", "space_group": "P2_1/c", "property": "band gap", "method": {"name": "HSE06, without phonons or spin–orbit coupling, but for the values that name the coupling", "program": "dft", "known_error": "In our tests on 150 semiconductors to which it gave 1 to 4 eV, HSE06 missed the measured gap by 0.3 eV on average, and was up to about 1 eV too narrow in ionic ones."}, "notes": ["HSE06's band edges were sought on its k-mesh, at points where the ground state's bands lie at or near their edges, and where its own levels pointed to a narrower gap. So a place that symmetry doesn't fix is usually taken from those bands, and is only rough.", "The change that spin–orbit coupling makes to the gap is from HSE06 made self-consistent with it.", "Coordinates of k are in the reciprocal axes of the conventional cell."], "values": {"band_gap_eV": 2.54, "gap_type": "indirect", "valence_top_at": "near k = (0.45, 0, −0.31)", "conduction_bottom_at": "Γ", "least_direct_gap_eV": 2.59, "least_direct_gap_at": "near k = (0.4, 0, −0.36)", "band_gap_with_spin_orbit_eV": 2.53, "least_direct_gap_with_spin_orbit_eV": 2.57}, "structure": {"cell": {"a": 8.804, "b": 12.421, "c": 17.436, "beta": 99.22}, "sites": [["Cs", "4e", 0.1627, 0.0657, 0.1809], ["Cs", "4e", 0.3064, 0.1175, 0.7814], ["Ta", "4e", 0.161, 0.6818, 0.1372], ["Ta", "4e", 0.4085, 0.7395, 0.0087], ["P", "4e", 0.2196, 0.2437, 0.9932], ["P", "4e", 0.295, 0.7363, 0.3221], ["S", "4e", 0.0158, 0.5445, 0.1574], ["S", "4e", 0.0419, 0.1772, 0.9156], ["S", "4e", 0.1048, 0.705, 0.7506], ["S", "4e", 0.1439, 0.1906, 0.5835], ["S", "4e", 0.1549, 0.6327, 0.997], ["S", "4e", 0.2463, 0.6368, 0.4075], ["S", "4e", 0.3377, 0.6517, 0.6007], ["S", "4e", 0.3415, 0.5696, 0.0709], ["S", "4e", 0.3464, 0.1509, 0.4358], ["S", "4e", 0.3865, 0.1277, 0.0211], ["S", "4e", 0.3971, 0.6538, 0.2413], ["S", "4e", 0.4279, 0.645, 0.8763]], "relaxed_in": "r²SCAN+rVV10", "starting_structure": "a measured one from the Crystallography Open Database"}, "ground_state": {"method": "r²SCAN+rVV10", "program": "dft", "energy_above_hull_meV_per_atom": 0, "band_gap_eV": 1.92, "band_gap_with_spin_orbit_eV": 1.91, "magnetic_order": "none"}, "run_times": {"this_property": ["HSE06 single point with band energies (72 atoms, 4 k-points, bands at 2 k-points): 90 s on 32 vCPUs (Intel Xeon).", "HSE06+SOC single point with band energies (72 atoms, 4 k-points, bands at 2 k-points): 17 min on 32 vCPUs (Intel Xeon).", "Together these used 9.7 vCPU-hours."]}}